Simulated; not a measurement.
{"formula": "Ag3AsSe4", "space_group": "Pmn2_1", "property": "effective masses", "method": {"name": "r²SCAN+rVV10 without spin–orbit coupling or phonons, as the bare bands' conductivity masses, averaged over each edge's carriers at 300 K", "program": "The DFT code and BoltzTraP2 26.3.1"}, "notes": ["A carrier's mass is the harmonic mean over directions.", "The distance to the next band is the least at one k-point, among the states within 0.1 eV of the edge.", "Coordinates of k are in the reciprocal axes of the conventional cell.", "The remaining notes are on the crystal's structure and ground state.", "r²SCAN+rVV10 puts Cu's and Ag's filled d levels too high, so such a compound's gap is typically 0.6 to 1.1 eV too narrow, and can close."], "caution": "Some of these results are doubtful; see the notes after them.", "structure": {"cell": {"a": 7.97, "b": 7.41, "c": 6.663}, "sites": [["Ag", "2a", 0, 0.1628, 0], ["Ag", "4b", 0.2002, 0.2793, 0.3707], ["As", "2a", 0, 0.7996, 0.3997], ["Se", "2a", 0, 0.0755, 0.576], ["Se", "2a", 0, 0.8135, 0.0469], ["Se", "4b", 0.2354, 0.6293, 0.4984]], "relaxed_in": "r²SCAN+rVV10", "starting_structure": "a calculated one from the Alexandria database"}, "values": {"electron_mass_mₑ": 0.16, "electron_masses_by_direction_mₑ": {"along a": 0.14, "along b": 0.17, "along c": 0.17}, "electron_density_of_states_mass_mₑ": 0.14, "effective_density_of_conduction_states_at_300_K_per_cm3": 1.4e+18, "conduction_bottom_at": "Γ", "distance_to_the_next_conduction_band_eV": 0.55, "hole_mass_mₑ": 1.1, "hole_masses_by_direction_mₑ": {"along a": 0.51, "along c": 1.9, "along b": 4.3}, "hole_density_of_states_mass_mₑ": 2.4, "effective_density_of_valence_states_at_300_K_per_cm3": 9.5e+19, "valence_top_at": "near k = (0, 0, 0.39)", "distance_to_the_next_valence_band_eV": 0.0}, "ground_state": {"method": "r²SCAN+rVV10", "program": "dft", "energy_above_hull_meV_per_atom": 39, "magnetic_order": "none"}, "notes_on_the_results": {"notes": ["The gap of these bands, 0.33 eV, is well under HSE06's with spin–orbit coupling, 0.92, so a light band's mass is probably too light.", "The remaining notes are on the crystal's structure and ground state.", "The crystal's relaxation moved far from the starting structure.", "An estimate puts this formula's other structure higher. It rests on a stored DFT result in the DFT code's r²SCAN, shifted by a fit to the scale of the DFT code's r²SCAN+rVV10. Only the shift depends on a structure that a learned potential relaxed."], "on_the_method": {"known_error": "These bands' gap is far from HSE06's, which our tests don't cover, and a light band's mass can then be off by a factor of two or more."}}, "run_times": {"this_property": ["r²SCAN+rVV10 single point with band energies, 6 runs (16 atoms, 72 k-points): from 40 s (bands at 36 k-points) to 80 s (bands at 320 k-points) on 16 vCPUs (AMD EPYC), summing to 5.8 min.", "BoltzTraP2, band interpolation and Boltzmann transport (16 atoms, 5 bands, 461 irreducible k-points): 13 s on 4 vCPUs (AMD EPYC).", "Together these used 94 vCPU-minutes."]}}